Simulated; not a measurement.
{"series": "Reduction of Mo(V) with 2 × L, at a net charge of 0, to Mo(IV), with no proton", "what_changes": "the ligand L", "about": "These values are gathered from the members' own records, and the series may have further members that aren't given here. A pair of members is compared in the methods that have both. The methods disagree on it if two put it in opposite orders, each by more than any stated margin, and it's otherwise too close to tell if one is within that margin. Signs are counted likewise. A percentage is null where the mean size is within the margin. Agreement between methods doesn't show that they're right.", "quantities": [{"quantity": "standard potential against the hydrogen electrode, in V, with 12 outer waters", "methods_and_checks": ["Single points in def2-TZVPD and SMD water, with any CCSD(T) in a local approximation (DLPNO) and near its basis limit, on B3LYP-D4's structures and vibrations of the lowest forms that a learned potential proposed, at 25 °C. Any CCSD(T) has ωB97M-V's outer waters. All methods share their arrangements, which scatter by about 6 kJ/mol a solute, so small differences between members may be chance. Against 76 potentials that were measured, or follow from measured constants, ωB97M-V's values with 12 outer waters were 0.20 V off on average (34% of their mean size), with a mean error of +0.12. The other methods' average misses were: PBE0-D3(BJ) 0.19, r²SCAN-D4 0.31, CCSD(T) 0.08 (on 12). Between like-charged cases that differ only in the ion or the ligand, the 104 changes were off by 35% of their measured mean size, and 96% of the 83 of 0.2 V or more had the right sign. Within one oxidation state, the 46 changes were off by 14% of their measured mean size, and 100% of the 35 of 0.2 V or more had the right sign. The check of ωB97M-V, whose marks were 0.3 V, 50% and 85%, was passed."], "members": [{"member": "chloride", "note": "[MoOCl₂(OH)(H₂O)₂] + e⁻ ⇌ [MoCl₂(OH)₃(H₂O)]⁻.", "ωB97M-V": -0.18, "PBE0-D3(BJ)": -0.24, "r²SCAN-D4": -0.43}, {"member": "fluoride", "note": "[MoOF₂(OH)(H₂O)₂] + e⁻ ⇌ [MoF₂(OH)₃(H₂O)]⁻. Its record lists a doubt.", "ωB97M-V": -0.45, "PBE0-D3(BJ)": -0.52, "r²SCAN-D4": -0.75}], "agreement": {"margin": 0.05, "all methods": {"on_each_member's_sign": {"agree": 2, "disagree": 0}, "on_each_pair's_order": {"agree": 1, "disagree": 0}}, "PBE0-D3(BJ) against ωB97M-V": {"on_each_member's_sign": {"agree": 2, "disagree": 0}, "on_each_pair's_order": {"agree": 1, "disagree": 0}, "mean_difference": -0.065, "mean_absolute_difference_as_percent_of_the_mean_size": 20.6, "mean_absolute_difference_in_changes_between_members_as_percent_of_their_mean_size": 3.7}, "r²SCAN-D4 against ωB97M-V": {"on_each_member's_sign": {"agree": 2, "disagree": 0}, "on_each_pair's_order": {"agree": 1, "disagree": 0}, "mean_difference": -0.275, "mean_absolute_difference_as_percent_of_the_mean_size": 87.3, "mean_absolute_difference_in_changes_between_members_as_percent_of_their_mean_size": 18.5}}}, {"quantity": "standard potential against the hydrogen electrode, in V, with no outer waters", "methods_and_checks": ["Single points in def2-TZVPD and SMD water, with any CCSD(T) in a local approximation (DLPNO) and near its basis limit, on B3LYP-D4's structures and vibrations of the lowest forms that a learned potential proposed, at 25 °C. Each species' form was chosen by ωB97M-V, allowing for outer waters, and so needn't be its lowest without them, or in another method. Against 76 potentials that were measured, or follow from measured constants, ωB97M-V's values with no outer waters were 0.47 V off on average (83% of their mean size), with a mean error of +0.43. The other methods' average misses were: PBE0-D3(BJ) 0.36, r²SCAN-D4 0.27, LC-ωPBE-D3(BJ) 0.44, CCSD(T) 0.29 (on 12). Between like-charged cases that differ only in the ion or the ligand, the 104 changes were off by 29% of their measured mean size, and 99% of the 83 of 0.2 V or more had the right sign. Within one oxidation state, the 46 changes were off by 18% of their measured mean size, and 100% of the 35 of 0.2 V or more had the right sign. The check of ωB97M-V, whose marks were 0.3 V, 50% and 85%, was missed."], "members": [{"member": "chloride", "note": "[MoOCl₂(OH)(H₂O)₂] + e⁻ ⇌ [MoCl₂(OH)₃(H₂O)]⁻.", "ωB97M-V": 0.03, "PBE0-D3(BJ)": -0.22, "r²SCAN-D4": -0.39, "LC-ωPBE-D3(BJ)": -0.09}, {"member": "fluoride", "note": "[MoOF₂(OH)(H₂O)₂] + e⁻ ⇌ [MoF₂(OH)₃(H₂O)]⁻. Its record lists a doubt.", "ωB97M-V": -0.35, "PBE0-D3(BJ)": -0.58, "r²SCAN-D4": -0.78, "LC-ωPBE-D3(BJ)": -0.46}], "agreement": {"margin": 0.05, "all methods": {"on_each_member's_sign": {"agree": 1, "disagree": 0, "too_close_to_tell": 1}, "on_each_pair's_order": {"agree": 1, "disagree": 0}}, "PBE0-D3(BJ) against ωB97M-V": {"on_each_member's_sign": {"agree": 1, "disagree": 0, "too_close_to_tell": 1}, "on_each_pair's_order": {"agree": 1, "disagree": 0}, "mean_difference": -0.24, "mean_absolute_difference_as_percent_of_the_mean_size": 126.3, "mean_absolute_difference_in_changes_between_members_as_percent_of_their_mean_size": 5.3}, "r²SCAN-D4 against ωB97M-V": {"on_each_member's_sign": {"agree": 1, "disagree": 0, "too_close_to_tell": 1}, "on_each_pair's_order": {"agree": 1, "disagree": 0}, "mean_difference": -0.425, "mean_absolute_difference_as_percent_of_the_mean_size": 223.7, "mean_absolute_difference_in_changes_between_members_as_percent_of_their_mean_size": 2.6}, "LC-ωPBE-D3(BJ) against ωB97M-V": {"on_each_member's_sign": {"agree": 1, "disagree": 0, "too_close_to_tell": 1}, "on_each_pair's_order": {"agree": 1, "disagree": 0}, "mean_difference": -0.115, "mean_absolute_difference_as_percent_of_the_mean_size": 60.5, "mean_absolute_difference_in_changes_between_members_as_percent_of_their_mean_size": 2.6}}}]}